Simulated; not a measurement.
{"formula": "Na2MgTeS4", "space_group": "Imma", "property": "band gap", "method": {"name": "HSE06, without phonons or spin–orbit coupling, but for the values that name the coupling", "program": "dft", "known_error": "In our tests on 150 semiconductors to which it gave 1 to 4 eV, HSE06 missed the measured gap by 0.3 eV on average, and was up to about 1 eV too narrow in ionic ones."}, "notes": ["The change that spin–orbit coupling makes to the gap is from HSE06 made self-consistent with it.", "In our tests on 16 gaps under 4 eV, HSE06 with the coupling was 0.2 eV narrower than measured on average, and it can be 1 eV narrower in an ionic crystal.", "Coordinates of k are in the reciprocal axes of the conventional cell."], "values": {"band_gap_eV": 1.09, "gap_type": "indirect", "valence_top_at": "zone-boundary point k = (0, 0, 1)", "conduction_bottom_at": "zone-boundary point k = (0, 0.5, 0.5)", "least_direct_gap_eV": 1.71, "least_direct_gap_at": "zone-boundary point k = (0, 0.5, 0.5)", "band_gap_with_spin_orbit_eV": 1.04, "least_direct_gap_with_spin_orbit_eV": 1.65}, "structure": {"cell": {"a": 7.773, "b": 7.804, "c": 11.004}, "sites": [["Na", "4a", 0, 0, 0], ["Na", "4c", 0.25, 0.25, 0.25], ["Mg", "4b", 0, 0, 0.5], ["Te", "4d", 0.25, 0.25, 0.75], ["S", "8h", 0, 0.0128, 0.7418], ["S", "8i", 0.2297, 0.25, 0.5088]], "relaxed_in": "r²SCAN", "starting_structure": "a calculated one from the Alexandria database"}, "ground_state": {"method": "r²SCAN", "program": "dft", "energy_above_hull_meV_per_atom": 74, "band_gap_eV": 0.8, "band_gap_with_spin_orbit_eV": 0.75, "magnetic_order": "none"}, "run_times": {"this_property": ["HSE06 single point with band energies, 2 runs (16 atoms): 10 s (16 k-points, bands at 1 k-point) and 26 s (48 k-points, bands at 5 k-points) on 16 vCPUs (Intel Xeon).", "HSE06+SOC single point with band energies (16 atoms, 16 k-points, bands at 1 k-point): 44 s on 32 vCPUs (Intel Xeon).", "Together these used 33 vCPU-minutes."]}}